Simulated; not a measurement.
{"formula": "NbOF3", "space_group": "P-1", "property": "electric field gradients and quadrupole couplings", "method": {"name": "r²SCAN+rVV10", "program": "dft", "known_error": "In our tests on 74 crystals, 83 quadrupole couplings of various elements lay typically 10% from the measured ones, and within 25% four times in five, though small ones can be far off."}, "notes": ["The gradients are for atoms at rest. Vzz is the tensor's principal value of largest size. A coupling is the size of eQVzz/h, for the isotope's tabulated quadrupole moment Q (Stone, IAEA, INDC(NDS)-0833, 2021). A site's number counts its element's sites in the structure's order.", "The remaining notes are on the crystal's structure and ground state.", "In a wide-gap oxide of Ti, V, Nb, Ta, Mo or W, the gap in r²SCAN+rVV10 is typically 0 to 15% below the measured edge of absorption, by our tests."], "caution": "Some of these results are doubtful; see the notes after them.", "values": {"sites": {"Nb1": {"Vzz_1e21_V_per_m2": -13.1, "asymmetry": 0.45, "Vzz_axis": "towards a neighbouring F", "isotope": "93Nb", "quadrupole_coupling_size_MHz": 101, "highest_NQR_line_MHz": 16.6}, "Nb2": {"Vzz_1e21_V_per_m2": -5.59, "asymmetry": 0.44, "Vzz_axis": "towards a neighbouring F", "isotope": "93Nb", "quadrupole_coupling_size_MHz": 43.2, "highest_NQR_line_MHz": 7.09}, "O1": {"Vzz_1e21_V_per_m2": 2.18, "asymmetry": 0.18, "isotope": "17O", "quadrupole_coupling_size_MHz": 1.35, "highest_NQR_line_MHz": 0.403}, "O2": {"Vzz_1e21_V_per_m2": -2.2, "asymmetry": 0.84, "isotope": "17O", "quadrupole_coupling_size_MHz": 1.36, "highest_NQR_line_MHz": 0.371}, "F1": {"Vzz_1e21_V_per_m2": 6.05, "asymmetry": 0.99}, "F2": {"Vzz_1e21_V_per_m2": 3.74, "asymmetry": 0.25}, "F3": {"Vzz_1e21_V_per_m2": -6.02, "asymmetry": 0.99}, "F4": {"Vzz_1e21_V_per_m2": 4.31, "asymmetry": 0.65}, "F5": {"Vzz_1e21_V_per_m2": 4.01, "asymmetry": 0.61}, "F6": {"Vzz_1e21_V_per_m2": 4.36, "asymmetry": 0.11}}}, "structure": {"cell": {"a": 6.024, "b": 7.624, "c": 8.673, "alpha": 101.67, "beta": 104.45, "gamma": 113.67}, "sites": [["Nb", "2i", 0.0125, 0.0351, 0.2068], ["Nb", "2i", 0.1537, 0.4075, 0.6302], ["O", "2i", 0.0585, 0.208, 0.7196], ["O", "2i", 0.0748, 0.2177, 0.4022], ["F", "2i", 0.0536, 0.1813, 0.0456], ["F", "2i", 0.1933, 0.621, 0.8015], ["F", "2i", 0.198, 0.6186, 0.488], ["F", "2i", 0.346, 0.0636, 0.2429], ["F", "2i", 0.3477, 0.0868, 0.8995], ["F", "2i", 0.5075, 0.4978, 0.6838]], "relaxed_in": "r²SCAN+rVV10", "starting_structure": "a calculated one from the Alexandria database"}, "ground_state": {"method": "r²SCAN+rVV10", "program": "dft", "energy_above_hull_meV_per_atom": 71, "magnetic_order": "none"}, "notes_on_the_results": {"notes": ["By Löwdin's projections, Nb1's d orbitals hold 2.79 electrons, and dxy + dx²−y² − (dxz + dyz)/2 − dz² is +0.02, with z along the axis of Vzz; Nb2's d orbitals hold 2.79 electrons, and dxy + dx²−y² − (dxz + dyz)/2 − dz² is +0.01, with z along the axis of Vzz. These counts move charge from anions to cations, so they compare only between sites with like neighbours, and to about 0.03 electron. A positive imbalance makes Vzz more positive, but uneven p orbitals, which aren't counted, often outweigh it.", "Where the asymmetry is near 1, Vzz's sign and axis say little.", "The remaining notes are on the crystal's structure and ground state.", "The crystal lies 71 meV per atom above another structure of this formula, one from our own calculations in space group Cmcm."]}, "run_times": {"this_property": ["r²SCAN+rVV10 single point with electric field gradients (20 atoms, 120 k-points): 22 s on 16 vCPUs (Intel Xeon).", "r²SCAN+rVV10 single point (20 atoms, 120 k-points): 22 s on 16 vCPUs (Intel Xeon).", "Together these used 12 vCPU-minutes."]}}